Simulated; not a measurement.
{"formula": "K6AgF12", "space_group": "R-3", "property": "effective masses", "method": {"name": "r²SCAN without spin–orbit coupling or phonons, as the bare bands' conductivity masses, averaged over each edge's carriers at 300 K", "program": "The DFT code and BoltzTraP2 26.3.1"}, "notes": ["A carrier's mass is the harmonic mean over directions.", "The distance to the next band is the least at one k-point, among the states within 0.1 eV of the edge.", "A density-of-states mass is that of one band with both spins which would hold as many carriers.", "Spin–orbit coupling splits a degenerate valence top, and can make the holes' density-of-states mass lighter.", "The moments are held in their order, which a real crystal may have lost at 300 K. Another order, even of nearly the same energy, can halve or double a heavy mass.", "Coordinates of k are in the reciprocal axes of the conventional cell.", "The remaining notes are on the crystal's structure and ground state.", "r²SCAN can choose the wrong magnetic order, or give one to a crystal that really has none."], "caution": "Some of these results are doubtful; see the notes after them.", "structure": {"cell": {"a": 11.011, "c": 10.272}, "sites": [["K", "18f", 0.0576, 0.4825, 0.3228], ["Ag", "3a", 0, 0, 0], ["F", "18f", 0.0382, 0.1763, 0.8918], ["F", "18f", 0.0902, 0.2643, 0.389]], "relaxed_in": "r²SCAN", "starting_structure": "a calculated one from the Alexandria database"}, "values": {"electron_mass_mₑ": 14, "electron_masses_by_direction_mₑ": {"in the ab plane": 15, "along c": 12}, "electron_density_of_states_mass_mₑ": 5.9, "effective_density_of_conduction_states_at_300_K_per_cm3": 3.6e+20, "conduction_bottom_at": "zone-boundary point k = (0, 1, 0.5)", "distance_to_the_next_conduction_band_of_its_spin_eV": 0.01, "distance_to_the_conduction_bottom_of_the_other_spin_eV": 1.08, "hole_mass_mₑ": 30, "hole_masses_by_direction_mₑ": {"in the ab plane": 26, "along c": 45}, "hole_density_of_states_mass_mₑ": 16, "effective_density_of_valence_states_at_300_K_per_cm3": 1.6e+21, "valence_top_at": "zone-boundary point k = (0, 1, 0.5)", "distance_to_the_next_valence_band_of_its_spin_eV": 0.0, "distance_to_the_valence_top_of_the_other_spin_eV": 0.98}, "ground_state": {"method": "r²SCAN", "program": "dft", "energy_above_hull_meV_per_atom": 53, "magnetic_order": "ferrimagnetic"}, "notes_on_the_results": {"notes": ["Two bands of one spin meet at the valence top, to within 5 meV.", "The gap of these bands, 0.42 eV, is well under HSE06's, 2.34, so their edges may be other states than the real ones, or have other shapes.", "The remaining notes are on the crystal's structure and ground state.", "Without a U, the gap in r²SCAN of a compound with moments on an open d shell can be several times too narrow."], "on_the_method": {"known_error": "We have no test on magnets or on bands as narrow as its electrons' and holes', whose masses depend strongly on the functional, and whose real carriers often hop as small polarons."}}, "run_times": {"this_property": ["r²SCAN single point with band energies, 4 runs (19 atoms, 128 k-points, spin-polarised): from 28 s (bands at 32 k-points) to 77 s (bands at 320 k-points) on 16 vCPUs (Intel Xeon), summing to 3.4 min.", "BoltzTraP2, band interpolation and Boltzmann transport (19 atoms, 5 bands, 90 irreducible k-points): 2 s on 4 vCPUs (AMD EPYC).", "Together these used 54 vCPU-minutes."]}}